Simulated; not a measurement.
{"formula": "TlMnF3", "space_group": "Pm-3m", "property": "refractive index and optical absorption", "method": {"name": "r²SCAN+U by independent particles, moved to HSE06's gap, without excitons, local fields, phonons or spin–orbit coupling", "program": "dft", "known_error": "We have no test on magnets, and in our tests on 54 other crystals with direct gaps over 1.2 eV, it missed the refractive index measured below the gap by 3% on average."}, "notes": ["In a magnet one shift for all transitions is crude, and those within an ion's own shell, which colour many such crystals, are missing. If p, d or f levels of Tl form a band edge, spin–orbit coupling mixes them, which can brighten a weak or forbidden transition, though not one that parity forbids.", "Spin–orbit coupling, which is left out, narrows the band gap by an estimated 0.21 eV, and may move the onsets by as much.", "The onsets share the error of HSE06's gap. In our tests on 44 magnetic insulators of 3d metals, HSE06 missed the measured gap, mostly an edge of absorption, by 0.7 eV on average, and was usually too wide.", "The remaining notes are on the crystal's structure and ground state.", "In our tests on five chlorides and bromides, the gap in r²SCAN with a U was up to 1.5 eV too narrow. We have tested no fluoride, whose gap may be several eV too narrow.", "With spin–orbit coupling a gap in r²SCAN+U is usually too narrow, so it needn't be nearer the real one than the gap without.", "r²SCAN+U can choose the wrong magnetic order, or give one to a crystal that really has none."], "values": {"refractive_index_at_long_wavelengths": 1.77, "electronic_permittivity": 3.13, "refractive_index_at_589_nm": 1.8, "abbe_number": 36, "onset_of_direct_absorption_at_1_per_μm_eV": 4.9, "onset_above_band_gap_eV": 0.51, "onset_of_direct_absorption_at_10_per_μm_eV": 5.73, "direct_absorption_at_589_nm_per_μm": 0, "efficiency_of_an_ideal_solar_cell_0.5_μm_thick_by_direct_absorption_percent": 0.0}, "structure": {"cell": {"a": 4.242}, "sites": [["Tl", "1a", 0, 0, 0], ["Mn", "1b", 0.5, 0.5, 0.5], ["F", "3c", 0, 0.5, 0.5]], "relaxed_in": "r²SCAN+U (U = 1.7 eV on Mn)", "starting_structure": "a calculated one from the Materials Project"}, "ground_state": {"method": "r²SCAN+U", "program": "dft", "energy_above_hull_meV_per_atom": 0, "magnetic_order": "antiferromagnetic"}, "notes_on_the_results": {"notes": ["Every transition is moved up by 0.98 eV, which makes the least direct gap 4.47 eV, as in HSE06. The band gap in HSE06 is 4.39 eV, and without phonons nothing is absorbed between the two.", "The transition across r²SCAN+U's least direct gap is forbidden or nearly so: its Kane energy 2|p|²/m is under 0.01 eV. The first transition at that point whose mean Kane energy is 1 eV or more lies 1.27 eV higher.", "Direct absorption that is under 1 per μm, but can still matter in a thick piece, begins at the least direct gap of 4.47 eV.", "Up to 11 eV, the mean ε₂, smoothed by 0.1 eV, has peaks of 5.2 at 8.0 eV, 4.3 at 9.0 eV and 4.5 at 9.7 eV."]}, "run_times": {"this_property": ["HSE06 single point (10 atoms, 4×4×4 k-mesh, spin-polarised): 15 s on 16 vCPUs (AMD EPYC).", "r²SCAN+U single point with independent-particle optics (10 atoms, 6×6×6 k-mesh, 92 bands, k·p interpolation between the k-points, spin-polarised): 50 s on 4 vCPUs (Intel Xeon).", "r²SCAN+U single point with independent-particle optics (10 atoms, 6×6×6 k-mesh, 1 k-point for the optics, 27 empty bands, spin-polarised): 23 s on 4 vCPUs (Intel Xeon).", "Together these used 8.9 vCPU-minutes."]}}